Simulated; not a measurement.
{"formula": "CuGeO3", "space_group": "Pmma", "property": "relaxed structure and ground state", "method": {"name": "r²SCAN+rVV10", "program": "dft", "in_general": "The crystal is relaxed with density functional theory in a plane-wave PAW code, using r²SCAN+rVV10, with spin. That is r²SCAN, a meta-GGA functional, with the nonlocal rVV10 term for dispersion forces. DFT starts from a learned potential's guess (PET-MAD or PET-OMat) where that lies near the starting structure, and from the starting structure too where the guess goes far. A few collinear magnetic orders are tried wherever a moment survives, and the relaxation keeps the starting symmetry unless such an order lowers it. All this is at 0 K, for perfectly ordered crystals, without zero-point energy, spin–orbit coupling or a Hubbard U."}, "values": {"volume_Å3_per_atom": 11.69, "density_g_per_cm3": 5.23, "formation_energy_eV_per_atom": -1.402, "cohesive_energy_eV_per_atom": 4.75, "band_gap_eV": 1.65, "least_direct_gap_eV": 1.96, "magnetic_order": "antiferromagnetic", "net_spin_moment_μB_per_formula_unit": 0.0, "largest_atomic_spin_moment_μB": 0.69}, "structure": {"cell": {"a": 8.23, "b": 2.947, "c": 4.819}, "sites": [["Cu", "2a", 0, 0, 0], ["Ge", "2f", 0.25, 0.5, 0.4337], ["O", "2e", 0.25, 0, 0.6403], ["O", "4j", 0.0776, 0.5, 0.2222]], "relaxed_in": "r²SCAN+rVV10", "starting_structure": "a measured one from the Crystallography Open Database", "before_relaxation": {"space_group": "Pmma", "cell": {"a": 8.47, "b": 2.941, "c": 4.81}, "sites": [["Cu", "2a", 0, 0, 0], ["Ge", "2f", 0.25, 0.5, 0.4257], ["O", "2e", 0.25, 0, 0.63], ["O", "4j", 0.0838, 0.5, 0.2187]]}}, "measured": ["Measured at an unlisted temperature: a = 8.470 Å, b = 2.941 Å and c = 4.810 Å (Monatshefte für Chemie 98, 1352, 1967; COD 1539510). The relaxed volume is 2.5% smaller. In the measured cell, the relaxed fractional coordinates put every atom within 0.06 Å of its measured place."], "notes_on_the_results": {"notes": ["Relaxed CuGeO₃: space group Pmma, 10 atoms in the primitive cell, 11.69 Å³ per atom, 5.23 g/cm³", "Neighbours: Cu has 6 O (4 at 1.93 and 2 at 2.69 Å) [CuO₄ square, angles 80 to 100°]. Ge has 4 O (2 at 1.75 and 2 at 1.78 Å) [GeO₄ tetrahedron]. O1 has 2 Ge at 1.78 Å (112° apart) and 2 Cu at 2.69 Å. O2 has 1 Ge at 1.75 Å and 2 Cu at 1.93 Å. The shortest Cu–Cu distance is 2.95 Å, Ge–Ge 2.95 Å and Cu–Ge 3.28 Å.", "The strongest bonds, judged by their lengths, form layers, but the longer bonds between those, of which the shortest is Cu–O at 2.69 Å, add up to enough for the network to count as three-dimensional. They wouldn't if all were about 0.1 Å longer, so calling it three-dimensional says little about how firmly the layers hold.", "Formation energy: −1.402 eV per atom, from fcc Cu (space group Fm-3m), Ge (space group Fd-3m) and O₂ molecules.", "Magnetism: antiferromagnetic, with no net moment. Spins are opposed in all of the Cu–Cu pairs at 2.95 Å and in all at 4.11 Å. The spins form alternating (210) layers, 2.4 Å apart. The moments within atomic spheres, whose radii are about 0.4 of each atom's shortest bond and so grow with it, are Cu ±0.69 μB.", "This is the lowest state found from 14 collinear starts. On the structure relaxed from parallel spins, rougher runs with fewer k-points give the states these energies in meV per Cu, by the share of Cu–Cu pairs that are opposed: this order (all at 2.94 Å, all at 4.09 Å and none at 4.84 Å), −22; all at 2.94 Å, all at 4.09 Å and all at 4.84 Å, −22; all at 2.94 Å, half at 4.09 Å and all at 4.84 Å, −21; all at 2.94 Å, half at 4.09 Å and none at 4.84 Å, −21; parallel, 0. With each relaxed and with the full k-points, this state lies 24 meV per Cu below parallel spins. The list leaves out further states, from −21 up.", "Band gap (r²SCAN+rVV10): 1.65 eV, indirect. The least direct gap is 1.96 eV. That is in the zone of the magnetic cell, which is twice as large as the crystal's primitive cell and folds its bands."]}, "run_times": {"this_calculation": ["r²SCAN+rVV10 single point, 16 runs: from 6 s (10 atoms, 60 k-points, light settings) to 46 s (20 atoms, 30 k-points, spin-polarised, light settings) on 4 vCPUs (Intel Xeon), summing to 6.8 min.", "r²SCAN+rVV10 single point (40 atoms, 16 k-points, spin-polarised, light settings): 11 s on 16 vCPUs (AMD EPYC).", "r²SCAN+rVV10 relaxation, 4 runs (spin-polarised): from 35 s (10 atoms, 324 k-points, 2 steps) to 1.8 min (10 atoms, 150 k-points, 12 steps) on 16 vCPUs, summing to 4.7 min.", "r²SCAN+rVV10 single point with band energies, 3 runs (20 atoms, 180 k-points, spin-polarised): from 28 s (bands at 20 k-points) to 37 s (bands at 45 k-points) on 16 vCPUs, summing to 95 s.", "Together these used 2.2 vCPU-hours."]}}